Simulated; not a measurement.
{"formula": "Ba3AgBi2O9", "space_group": "P-3m1", "property": "optical response and colour of a metal", "method": {"name": "r²SCAN", "program": "dft", "known_error": "In our tests on 21 metals, its reflectance near 633 nm missed the measured one by 4 percentage points in the median, but by 19 to 28 in copper, TiN and AuAl₂, and in an earlier test by 38 in VN."}, "notes": ["The spectrum is that of independent particles, without local fields or spin–orbit coupling. The free electrons' damping isn't calculated, but taken as 0.1 eV. The transitions between bands are smeared by 0.1 eV, and their lifetimes, which would smooth peaks and dips, are left out.", "A reflectance is a flat surface's at normal incidence, and the colour is that of its mirror reflection in daylight. They and ε are means over polarisations. The film is free-standing and has that mean ε, and the sunlight is AM1.5G. The sphere is far smaller than the wavelength, and a value for a range is a mean over photon energy.", "The lowest plasmon is taken as the first energy at which ε₁ rises through zero with an ε₂ under 2, or under 5 if that zero is sharp."], "caution": "The crystal's structure or ground state is in some doubt; see the notes after the results.", "values": {"unscreened_plasma_energy_of_free_electrons_eV": 2.52, "least_unscreened_plasma_energy_over_polarisations_eV": 1.99, "polarisation_of_plasmon_and_onset": "across c", "lowest_plasmon_eV": null, "interband_onset_eV": null, "reflectance_percent": {"450 nm": 24, "550 nm": 23, "633 nm": 24, "650 nm": 24}, "permittivity_at_633_nm": {"ε1": 2.3, "ε2": 4.7}, "interband_ε2": {"0.5 eV": 13, "0.75 eV": 21, "1 eV": 8.1, "1.25 eV": 4.1, "1.5 eV": 5.3, "2 eV": 4.7, "3 eV": 3.8, "5 eV": 1.0}, "colour_CIELAB": {"L*": 55, "a*": 1, "b*": -2, "C*": 2}, "sunlight_absorbed_by_an_opaque_piece_percent": 64, "daylight_through_a_10_nm_film_percent": 61, "width_of_hyperbolic_range_eV": 0.26, "absorption_of_a_small_sphere_in_water_um2_per_um3": {"400 to 700 nm": 25, "700 to 1350 nm": 18}, "mean_interband_ε2_from_800_to_2500_nm": 10}, "structure": {"cell": {"a": 6.019, "c": 7.412}, "sites": [["Ag", "1a", 0, 0, 0], ["Ba", "1b", 0, 0, 0.5], ["Ba", "2d", "1/3", "2/3", 0.1546], ["Bi", "2d", "1/3", "2/3", 0.6713], ["O", "3f", 0.5, 0, 0.5], ["O", "6i", 0.1674, 0.8326, 0.8314]], "relaxed_in": "r²SCAN", "starting_structure": "a calculated one from the Alexandria database"}, "ground_state": {"method": "r²SCAN", "program": "dft", "energy_above_hull_meV_per_atom": 25, "magnetic_order": "none"}, "notes_on_the_results": {"notes": ["The free electrons' plasma energy is 2.52 eV (2.7 across c and 2.0 along c). The plasmon is given for light polarised across c, where the crystal conducts best. That polarisation's ε₁ first rises through zero at 1.78 eV, but with an ε₂ of 3.4 that is too damped to count as a plasmon. With such a loss a zero counts only if its width is under a fifth of its energy, and this one's width is 1.15 eV. That polarisation has no plasmon up to 23 eV.", "Up to 8 eV, the mean ε₂ of the transitions between bands has local peaks of 21 at 0.7 eV and 4.6 at 7.6 eV. For light polarised across c, the ε₂ of the transitions between bands is already over 1 at 0.3 eV, the lowest energy that is looked at, so no onset is given.", "At 633 nm, by axis, ε is 0.95 + 3.3i across c and 5.0 + 7.6i along c. Depending on the polarisation, it reflects 20% across c and 31% along c, a contrast of 11 points.", "Between 0.5 and 5 eV, a small sphere of it in water absorbs with its most prominent peak at 3.08 eV, where its cross-section for each volume is 40 μm² per μm³ and ε is −0.50 + 3.6i for the polarisation that absorbs most. The sphere's plasmon needs ε₁ near −3.5 and a small ε₂.", "From 1.04 eV to 1.30 eV the crystal is hyperbolic: ε₁ is negative for one polarisation and positive for another, and in both larger in size than ε₂. The loss matters least at 1.15 eV, where ε is −8.5 + 5.8i across c and 5.8 + 3.9i along c. Its lower end is set by the positive ε₁, and just beyond it ε is 4.2 + 4.2i along c. Its upper end is set by the negative ε₁, and just beyond it ε is −4.2 + 4.2i across c.", "The remaining notes are on the crystal's structure and ground state.", "By the formula's charges, there are holes on its Ag or its anions, which r²SCAN may spread too far. So the real crystal may have moments or a gap, as most other salts with such holes do in our calculations."]}, "run_times": {"this_property": ["r²SCAN single point with independent-particle optics (15 atoms, 288 k-points, 154 bands, k·p interpolation between the k-points): 1.9 min on 4 vCPUs (AMD EPYC)."]}}